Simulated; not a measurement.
{"reaction": "ScCl3(NMe3) → ScCl3 + NMe3", "what": "Loss of NMe3 from trichloro(trimethylamine)scandium as a neutral molecule, in the gas", "ligands": {"NMe3": "trimethylamine"}, "about": "Each species is calculated as one uncharged molecule in vacuum, in its lowest form found, whatever its form in a real solid, liquid or vapour. Molecules are chosen to fill series, and some have never been made.", "series": ["Loss of NMe3 from MCl3(NMe3) as a neutral molecule, in the gas", "Loss of L from ScCl3L as a neutral molecule, in the gas"], "method": {"program": "The DFT code, in Gaussian basis sets, with all electrons and scalar relativity (X2C).", "structures": "Shapes, conformers and spins were searched with the learned potential OrbMol-v2. The lowest few of each spin were then relaxed in PBE0-D3(BJ), which also gave the harmonic vibrations. That used x2c-TZVPPall on C and H, and the energies' basis on other atoms.", "energies": "Single points on those structures, each with a search for lower electronic states, in x2c-TZVPPall (quadruple zeta from K on) with added diffuse functions, and with no counterpoise correction. Open shells are unrestricted, and so is a singlet where that lowers it. Each species has the spin that is lowest in ωB97M-V, which is the main method. ωB97M(2) is a double hybrid.", "CCSD(T)": "On restricted Hartree–Fock orbitals, in x2c-TZVPPall, plus MP2's change on going to x2c-QZVPPall with added diffuse functions. Hf to Hg instead have cc-pwCVTZ-PP and cc-pwCVQZ-PP, with core potentials. The valence is correlated, with any shells just under it, and the rest is frozen. It isn't extrapolated to a complete basis.", "thermal_terms": "An ideal gas at 1 bar, of rigid rotors with PBE0-D3(BJ)'s unscaled harmonic vibrations. The entropy of modes under about 100 cm⁻¹ is damped by Grimme's formula. Only one conformer counts, so entropies and free energies of floppy molecules are rough. All the methods share these terms, and the spin–orbit shift.", "charges_and_bond_orders": "Intrinsic charges and spin populations come from the DFT code's own form of intrinsic atomic orbitals, and bond orders are Wiberg–Mayer indices in similar orbitals.", "spin_orbit_coupling": "Only degenerate radicals' first-order lowering is counted, from their PBE0 orbitals, or for a free atom from the DFT code's built-in PBE atom."}, "check_against_measurements": "This reaction counts as unchecked, as the check had too few cases like it. On 25 measured binding enthalpies of neutral ligands (mostly CO on transition metals, and amines and ethers on group 13), ωB97M-V is off by a mean of 13 kJ/mol (12%), and misses the marks that were set beforehand.", "check_of_the_search": "Of 139 random reactions that were searched again, with 2.5 times the effort and other random starts, 0 of 263 species and 2 of 32 saddles came out over 4 kJ/mol lower. The largest fall in a barrier was 41 kJ/mol (13%). The reaction enthalpies moved by a mean of 0.1 kJ/mol (0.04%). That leaves out 1 whose repeat hadn't ended.", "products_less_reactants": {"enthalpy_at_298_K_kJ_per_mol": {"ωB97M-V": 177.0, "PBE0-D3(BJ)": 173.9, "r²SCAN-D4": 171.5, "ωB97M(2)": 184.0, "CCSD(T)": 192.7}, "agreement": "The 5 values agree on its sign. They span 21 kJ/mol, or 12% of ωB97M-V's.", "its_parts_kJ_per_mol": {"ωB97M-V electronic energy": 185.9, "spin–orbit shift": 0.0, "PBE0-D3(BJ) zero-point energy": -8.5, "heating to 298 K": -0.5}, "PBE0-D3(BJ)_entropy_at_298_K_J_per_mol_K": 165, "ωB97M-V_Gibbs_energy_at_1_bar_kJ_per_mol": {"298 K": 128, "500 K": 93, "700 K": 59}, "D3(BJ)_dispersion's_part_of_PBE0's_value_kJ_per_mol": 23.7}, "the_broken_bond_in_PBE0-D3(BJ)": {"ligand": "NMe3", "distances_Å": {"Sc–N": 2.241}, "bond_order": 0.39, "relaxed_force_constant_N_per_m": 118, "ligand's_intrinsic_charge_e": 0.22, "ligand's_Bader_charge_e": 0.11, "electronic_energy_to_part_the_unrelaxed_fragments_kJ_per_mol": 195, "their_relaxation_afterwards_kJ_per_mol": {"the rest": -8, "the ligand": -5}}, "ceilings_on_the_rate": {"method": "A rough ceiling, as no path was searched: the equilibrium constant, times the rate at which the two products would rejoin if every collision of hard spheres 5 Å across did so, and at most kT/h. A barrier to rejoining, a change of spin or the need to line up makes the real rate lower, perhaps by powers of ten. It's the forward rate alone, in the high-pressure limit, so a small molecule at a reactor's pressure can be far slower, and a surface far faster. The rates aren't checked against measurements, and an error of 10 kJ/mol changes one 8-fold at 300 °C. The methods share their entropies, whose error can be tenfold too, and isn't in the spread.", "200 °C": {"log10_of_the_rate_per_s": {"ωB97M-V": -1.0, "PBE0-D3(BJ)": -0.7, "r²SCAN-D4": -0.4, "ωB97M(2)": -1.8, "CCSD(T)": -2.7}, "spread_across_methods_in_powers_of_ten": 2.3, "in_ωB97M-V": {"set_by": "the products' parting", "ΔH_kJ_per_mol": 174, "log10_of_the_prefactor_of_exp(−ΔH/RT)_per_s": 18.2}}, "300 °C": {"log10_of_the_rate_per_s": {"ωB97M-V": 2.4, "PBE0-D3(BJ)": 2.7, "r²SCAN-D4": 2.9, "ωB97M(2)": 1.7, "CCSD(T)": 1.0}, "spread_across_methods_in_powers_of_ten": 1.9, "in_ωB97M-V": {"set_by": "the products' parting", "ΔH_kJ_per_mol": 173, "log10_of_the_prefactor_of_exp(−ΔH/RT)_per_s": 18.1}}, "400 °C": {"log10_of_the_rate_per_s": {"ωB97M-V": 4.7, "PBE0-D3(BJ)": 5.0, "r²SCAN-D4": 5.2, "ωB97M(2)": 4.2, "CCSD(T)": 3.5}, "spread_across_methods_in_powers_of_ten": 1.6, "in_ωB97M-V": {"set_by": "the products' parting", "ΔH_kJ_per_mol": 171, "log10_of_the_prefactor_of_exp(−ΔH/RT)_per_s": 18.0}}}, "species": [{"species": "ScCl3(NMe3)", "name": "trichloro(trimethylamine)scandium", "formula": "C3H9Cl3NSc", "spin": "singlet", "starts_relaxed": {"by the learned potential": 32, "by DFT, until clearly higher": 1}, "in_PBE0-D3(BJ)": {"bonds_to_the_centre": [{"ligand": "Cl", "count": 3, "distances_Å": {"Sc–Cl": 2.306}, "bond_order": 0.86, "relaxed_force_constant_N_per_m": 187, "ligand's_intrinsic_charge_e": -0.49}, {"ligand": "NMe3", "count": 1, "distances_Å": {"Sc–N": 2.241}, "bond_order": 0.39, "relaxed_force_constant_N_per_m": 118, "ligand's_intrinsic_charge_e": 0.22}], "angles_degrees": {"Cl–Sc–Cl": [117], "Cl–Sc–N": [100]}, "centre's_charge_e": {"intrinsic": 1.24, "Bader": 2.0}, "dipole_moment_D": 6.17, "highest_filled_level_eV": -8.54, "orbital_gap_eV": 7.13, "zero_point_energy_kJ_per_mol": 333.8, "entropy_at_298_K_J_per_mol_K": 452, "strongest_harmonic_infrared_bands_[cm⁻¹,km/mol]": [[447, 288], [848, 40], [1041, 41], [1516, 46], [3030, 89]], "atoms_Å": "Sc 0.000 0.000 0.000; Cl -0.786 1.984 -0.875; Cl 1.696 0.126 1.557; Cl -1.516 -1.722 0.232; C 0.251 -0.910 -2.902; N 1.163 -0.753 -1.761; C 1.765 -2.048 -1.416; C 2.215 0.220 -2.089; H -0.203 0.051 -3.142; H 0.799 -1.279 -3.776; H -0.535 -1.620 -2.645; H 2.341 -2.435 -2.264; H 2.427 -1.925 -0.560; H 0.980 -2.758 -1.160; H 1.761 1.181 -2.328; H 2.878 0.342 -1.233; H 2.797 -0.128 -2.949"}}, {"species": "ScCl3", "name": "scandium trichloride", "formula": "Cl3Sc", "spin": "singlet", "starts_relaxed": {"by the learned potential": 16, "by DFT, until clearly higher": 3}, "in_PBE0-D3(BJ)": {"bonds_to_the_centre": [{"ligand": "Cl", "count": 3, "distances_Å": {"Sc–Cl": 2.269}, "bond_order": 0.94, "relaxed_force_constant_N_per_m": 221, "ligand's_intrinsic_charge_e": -0.44}], "angles_degrees": {"Cl–Sc–Cl": [120]}, "centre's_charge_e": {"intrinsic": 1.32, "Bader": 2.01}, "dipole_moment_D": 0.01, "highest_filled_level_eV": -9.26, "orbital_gap_eV": 6.06, "zero_point_energy_kJ_per_mol": 9.4, "entropy_at_298_K_J_per_mol_K": 330, "strongest_harmonic_infrared_bands_[cm⁻¹,km/mol]": [[481, 384]], "atoms_Å": "Sc 0.000 0.000 0.000; Cl -1.474 -0.930 -1.454; Cl -0.661 0.530 2.105; Cl 2.135 0.407 -0.653"}}, {"species": "NMe3", "name": "trimethylamine", "formula": "C3H9N", "smiles": "CN(C)C", "spin": "singlet"}], "run_times": ["search over shapes, conformers and spins, with the learned potential OrbMol-v2, 3 runs (4 to 17 atoms): 13 to 113 s each on 4 vCPUs (AMD EPYC).", "PBE0-D3(BJ) relaxations and vibrations, in the DFT code (17 atoms): 186 s on 8 vCPUs (AMD EPYC).", "single points in four functionals, with PBE0's charges and bond orders, in the DFT code (17 atoms): 156 s on 8 vCPUs (AMD EPYC).", "PBE0-D3(BJ) relaxations and vibrations, in the DFT code, 2 runs (4 to 13 atoms): 19 to 143 s each on 4 vCPUs (AMD EPYC).", "single points in four functionals, with PBE0's charges and bond orders, in the DFT code, 2 runs (4 to 13 atoms): 40 to 61 s each on 4 vCPUs (AMD EPYC).", "CCSD(T) in a triple-zeta basis, and MP2 in a quadruple-zeta one, in the DFT code (17 atoms): 623 s on 16 vCPUs (AMD EPYC).", "CCSD(T) in a triple-zeta basis, and MP2 in a quadruple-zeta one, in the DFT code, 2 runs (4 to 13 atoms): 22 to 23 s each on 8 vCPUs (AMD EPYC).", "PBE0-D3(BJ) single points of the two unrelaxed fragments, in the DFT code (4 atoms): 14 s on 4 vCPUs (AMD EPYC)."]}